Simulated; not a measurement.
{"formula": "Ca4In2O", "space_group": "I4_1/amd", "property": "vacancy", "of": {"defect": "In vacancy", "charge": 0}, "method": {"name": "r²SCAN supercell, relaxed in a fixed cell", "program": "dft", "known_error": "In 25 pure metals the vacancy's energy was 0.3 eV from the measured one on average and up to 1.1 eV off; no alloy or metallic compound was checked, and of magnetic compounds only two oxides, whose O vacancies were 0.3 and 0.9 eV too high."}, "notes": ["It is in a supercell of 56 atoms that repeats every 9.8 Å.", "Its cell was run without spin, so no moment was looked for.", "In the compound the chemical potential of In is at most its element's, and wherever it is lower, the vacancy costs less by as much."], "caution": "Some of these results are doubtful; see the notes after them.", "values": {"formation_energy_with_its_atom_put_in_its_element_eV": 2.34, "the_same_with_no_atom_moved_eV": 2.6, "element_as": "tetragonal In (space group I4/mmm)", "change_of_net_moment_muB": null}, "structure": {"origin_choice": 2, "cell": {"a": 4.921, "c": 27.595}, "sites": [["Ca", "8e", 0, 0.25, 0.1254], ["Ca", "8e", 0, 0.25, 0.7902], ["In", "8e", 0, 0.25, 0.2881], ["O", "4a", 0, 0.75, 0.125]], "relaxed_in": "r²SCAN", "starting_structure": "a calculated one, made by putting other elements into a structure from the Materials Project or the Crystallography Open Database and relaxing it with the learned potential PET-OMat"}, "ground_state": {"method": "r²SCAN", "program": "dft", "energy_above_hull_meV_per_atom": 24, "magnetic_order": "none"}, "notes_on_the_results": {"notes": ["Relaxing moves the nearest atoms: 2 In by 0.10 Å outwards; 10 Ca by between 0.24 Å inwards and 0.05 Å outwards.", "One In lies 8.8 Å away, about as far as the supercell reaches, yet its bond to one Ca, which is 6.7 Å from the defect, goes from 3.44 to 3.55 Å. So the distortion may be that of the defect and its copies together, and a lone one's may differ. A learned potential (PET-OMat) gave DFT its first guess, and found no other low minimum by pushing the atoms around this vacancy.", "The remaining notes are on the crystal's structure and ground state.", "The ground state's bands, in r²SCAN, touch or overlap only slightly, and that functional can close a real gap."]}, "run_times": {"this_property": ["The learned potential PET-OMat, relaxations of a supercell with a vacancy (55 atoms, 1 defect position): 25 s on 16 vCPUs (AMD EPYC).", "r²SCAN relaxation in a fixed cell, 2 runs (12 k-points): 44 s (56 atoms, 4 steps) and 56 s (55 atoms, 5 steps) on 16 vCPUs (AMD EPYC).", "r²SCAN single point, 3 runs: from 24 s (14 atoms, 588 k-points) to 5.3 min (55 atoms, 147 k-points) on 16 vCPUs (AMD EPYC), summing to 6.2 min.", "r²SCAN single point (14 atoms, 48 k-points): 12 s on 4 vCPUs (AMD EPYC).", "Together these used 2.2 vCPU-hours.", "Its runs, timed or not, include those on the perfect crystal, but not any shared ones behind its element's energy."]}}